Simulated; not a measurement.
{"formula": "LuRhIn5", "space_group": "P4/mmm", "property": "plasma frequency and Fermi velocity", "method": {"name": "r²SCAN", "program": "The DFT code and BoltzTraP2 26.3.1", "known_error": "In our tests on 28 metals, its plasma frequencies missed the measured ones by 13% in the median and were mostly too high, most of all in the magnets Fe and FeSn, at 1.7 and 2.6 times the measured."}, "notes": ["BoltzTraP2 interpolated the bands from 320 irreducible k-points. The sums over the Fermi surface are at 300 K, without spin–orbit coupling. The plasma frequency is Drude's, unscreened. All electrons are taken to have one mean free path λ, which isn't calculated. Correlations that make electrons heavier are left out."], "structure": {"cell": {"a": 4.605, "c": 7.369}, "sites": [["Lu", "1a", 0, 0, 0], ["Rh", "1b", 0, 0, 0.5], ["In", "1c", 0.5, 0.5, 0], ["In", "4i", 0, 0.5, 0.2986]], "relaxed_in": "r²SCAN", "starting_structure": "a calculated one from the Open Quantum Materials Database"}, "values": {"plasma_frequency_eV": 5.02, "rms_fermi_velocity_1e5_m_per_s": 8.27, "resistivity_times_mean_free_path_1e-16_ohm_m2": 17.0, "lowest_plasma_frequency_eV": 4.15, "highest_plasma_frequency_eV": 5.4, "resistivity_times_mean_free_path_along_best_axis_1e-16_ohm_m2": 15.1, "resistivity_times_mean_free_path_along_worst_axis_1e-16_ohm_m2": 23.0}, "ground_state": {"method": "r²SCAN", "program": "dft", "energy_above_hull_meV_per_atom": 0, "magnetic_order": "none"}, "notes_on_the_results": {"notes": ["The plasma frequency is 5.40 eV in the ab plane and 4.15 along c, with a root mean square of 5.02. On their own k-mesh, these sums have 0.31 states per eV and atom at the Fermi level.", "The resistivity times λ is 15.1 × 10⁻¹⁶ Ω m² in the ab plane and 23.0 along c, with a harmonic mean of 17.0."]}, "run_times": {"this_property": ["r²SCAN single point with band energies, 2 runs (7 atoms, 294 k-points): 21 s (bands at 60 k-points) and 23 s (bands at 144 k-points) on 4 vCPUs (Intel Xeon).", "r²SCAN single point with band energies, 3 runs (7 atoms, 294 k-points, bands at 320 k-points): 10 to 15 s each on 16 vCPUs (Intel Xeon), summing to 35 s.", "BoltzTraP2, band interpolation and Boltzmann transport, 3 runs (7 atoms, 5 bands): from 8 s (60 irreducible k-points) to 12 s (144 irreducible k-points) on 4 vCPUs (AMD EPYC), summing to 30 s.", "Together these used 14 vCPU-minutes."]}}